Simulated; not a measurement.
{"series": "XPS shifts: oxygen vacancies in amorphous In–Ga–Zn oxides in which Zn is 1/3 of the cations", "what_changes": "how much of the rest is Ga, in place of In, and the rate of cooling where the members' names differ in it", "about": "These values are gathered from the members' own records, and the series may have further members that aren't given here. A pair of members is compared in the methods that have both. The methods disagree on it if two put it in opposite orders, each by more than any stated margin, and it's otherwise too close to tell if one is within that margin. Signs are counted likewise. A percentage is null where the mean size is within the margin. Agreement between methods doesn't show that they're right.", "quantities": [{"quantity": "the mean over a film of the In 3d shift of a metal with a share of the trapped electrons at charge 0, with the hole, in eV", "methods_and_checks": ["Plane-wave PAW DFT in VASP 6.6.1, with the potentials In_d, Ga_d_GW, Zn, O and H, at 450 eV, in a periodic amorphous cell of about 72 metal atoms, made self-consistent at the one k-point (¼, ¼, ¼). Each run begins with a rough one in PBEsol, which in a charged cell gives a BRMIX warning, as it starts from neutral atoms. Every run is a single point at a structure that r²SCAN relaxed in our DFT code, in a cell that a learned potential had quenched. A defect's structure is a minimum from a search about one site. It needn't be the lowest there, nor its charge the stable one. The cell has one defect for about 100 O, and a uniform background cancels any charge. Its O are matched to the perfect film's by the least movement, which also names any vacant site, and a distance from the defect is from the nearest of that site and its H. r²SCAN and LAK are meta-GGAs, and HSE06 is a screened hybrid. A shift is a core electron's binding energy, as XPS sees it, less its element's mean in the perfect cell. An initial-state shift has no hole, and is that of the depth of r²SCAN's 1s level, for the metals too. A shift with the hole comes from the cost in total energy of taking an electron from one atom's O 1s, In 3d, Ga 2p or Zn 2p shell and out of the cell, while the valence electrons relax, without spin, and the atoms and the other core electrons are held. That cost less the 1s level's depth is set against its mean over eight O, or two atoms of that metal, drawn at random from the perfect cell, and the difference is added to the initial-state shift. A defect's cell is aligned with the perfect one on the levels of the half of the atoms that lie furthest from the defect. The atoms described are any hydroxyl's O, the nearest metal to any H on metal and, where electrons are trapped, the nearby metal or pair of metals whose spheres gain most s electrons in r²SCAN. Beside an H, those must also match the metals that hold the electrons in our DFT code. If that leaves no O or no metal, the most changed one is added, which is that within 4 Å whose 1s level the defect moves most, up or down. In, Ga and Zn count as bonded to O within 2.65, 2.35 and 2.5 Å, and to H within 2.45, 2.2 and 2.25, and H to O within 1.3. An initial-state shift can have the wrong sign beside a defect: in our first 450 or so defects, r²SCAN's hole added 0.4 to 1.0 eV at a hydroxyl, and took 0.3 to 1.0 eV from a metal with trapped electrons, 0.2 ± 0.1 from a hydride's metal and 0.1 ± 0.2 from an O beside a vacancy. Beside a charged defect that was alone, with no free carriers, the shifts would be roughly 0.2 eV higher for each positive charge and lower for each negative one, which can be 100% of them, and that isn't added. The few drawn atoms leave the zero of the shifts with a hole unsure by about 0.04 eV, or 8% of a shift of 0.5 eV. In five defects' cells, a cutoff of 600 eV or four k-points moved r²SCAN's shifts by at most 0.01 eV, or 2% of their mean size. Between gases, such shifts were within about 5% of those of PySCF with all electrons, though each metal had only two or three gases. No larger cell was tried, and no second code has repeated a film. Against hydroxyls' measured O 1s shifts in eight crystalline hydroxides and oxyhydroxides, r²SCAN's were 14% (0.16 eV) off on average, mostly too small, which passes our bar of 25%. LAK's and HSE06's were 12% off. In amorphous InGaZnO₄, ZnGa₂O₄ and ZnAl₂O₄, seven separations of O 1s from a metal's line, less the same in that metal's own oxide, were 92% (0.23 eV) off in r²SCAN, which misses that bar, though the sources themselves scatter by 0.1 to 0.3 eV. The shifts of metal–metal bonds in GaSe and InSe had the right sign and were 33% too small, but are too few for a test. No shift at a vacancy or a hydride was checked. Sites with no such form, which can be most of them, give no value. Two sites that lead to one form count once, and a quantity is over those that have it in all its methods. The methods share their atoms, so they can agree on a difference that is only the sample's scatter."], "members": [{"member": "In:Ga:Zn = 2:0:1, cooled at 30 K/ps", "note": "Over 33 values, with a standard error of about 0.05. In 13, the form is shallow in r²SCAN, and may ionise in a larger cell. In 9, the form leaves a lasting rearrangement of the film. In 4, the form relaxes to another structure in HSE06.", "LAK": -0.35, "HSE06": -0.37}, {"member": "In:Ga:Zn = 5:1:3, cooled at 10 K/ps", "note": "Over 22 values, with a standard error of about 0.05. In 7, the form is shallow in r²SCAN, and may ionise in a larger cell. In 2, the form relaxes to another structure in HSE06.", "r²SCAN": -0.26, "LAK": -0.27}, {"member": "In:Ga:Zn = 3:1:2, cooled at 10 K/ps", "note": "Over 31 values, with a standard error of about 0.04. In 11, the form is shallow in r²SCAN, and may ionise in a larger cell. In 9, the form leaves a lasting rearrangement of the film.", "LAK": -0.35, "HSE06": -0.41}, {"member": "In:Ga:Zn = 4:2:3, cooled at 10 K/ps", "note": "Over 24 values, with a standard error of about 0.05. In 6, the form is shallow in r²SCAN, and may ionise in a larger cell. In 1, the form leaves a lasting rearrangement of the film."}, {"member": "In:Ga:Zn = 1:1:1, cooled at 10 K/ps", "note": "Over 50 values, with a standard error of about 0.04. In 3, the form is shallow in r²SCAN, and may ionise in a larger cell. In 3, the form leaves a lasting rearrangement of the film.", "LAK": -0.35, "HSE06": -0.4}, {"member": "In:Ga:Zn = 1:3:2, cooled at 10 K/ps", "note": "Over 15 values, with a standard error of about 0.06. In 1, the form lies over another that a wider search found at its site. In 1, the form leaves a lasting rearrangement of the film.", "r²SCAN": -0.35, "HSE06": -0.39}]}, {"quantity": "the mean over a film of the In 3d shift of the most changed metal within 4 Å at charge +2, with the hole, in eV", "methods_and_checks": ["Plane-wave PAW DFT in VASP 6.6.1, with the potentials In_d, Ga_d_GW, Zn, O and H, at 450 eV, in a periodic amorphous cell of about 72 metal atoms, made self-consistent at the one k-point (¼, ¼, ¼). Each run begins with a rough one in PBEsol, which in a charged cell gives a BRMIX warning, as it starts from neutral atoms. Every run is a single point at a structure that r²SCAN relaxed in our DFT code, in a cell that a learned potential had quenched. A defect's structure is a minimum from a search about one site. It needn't be the lowest there, nor its charge the stable one. The cell has one defect for about 100 O, and a uniform background cancels any charge. Its O are matched to the perfect film's by the least movement, which also names any vacant site, and a distance from the defect is from the nearest of that site and its H. r²SCAN and LAK are meta-GGAs, and HSE06 is a screened hybrid. A shift is a core electron's binding energy, as XPS sees it, less its element's mean in the perfect cell. An initial-state shift has no hole, and is that of the depth of r²SCAN's 1s level, for the metals too. A shift with the hole comes from the cost in total energy of taking an electron from one atom's O 1s, In 3d, Ga 2p or Zn 2p shell and out of the cell, while the valence electrons relax, without spin, and the atoms and the other core electrons are held. That cost less the 1s level's depth is set against its mean over eight O, or two atoms of that metal, drawn at random from the perfect cell, and the difference is added to the initial-state shift. A defect's cell is aligned with the perfect one on the levels of the half of the atoms that lie furthest from the defect. The atoms described are any hydroxyl's O, the nearest metal to any H on metal and, where electrons are trapped, the nearby metal or pair of metals whose spheres gain most s electrons in r²SCAN. Beside an H, those must also match the metals that hold the electrons in our DFT code. If that leaves no O or no metal, the most changed one is added, which is that within 4 Å whose 1s level the defect moves most, up or down. In, Ga and Zn count as bonded to O within 2.65, 2.35 and 2.5 Å, and to H within 2.45, 2.2 and 2.25, and H to O within 1.3. An initial-state shift can have the wrong sign beside a defect: in our first 450 or so defects, r²SCAN's hole added 0.4 to 1.0 eV at a hydroxyl, and took 0.3 to 1.0 eV from a metal with trapped electrons, 0.2 ± 0.1 from a hydride's metal and 0.1 ± 0.2 from an O beside a vacancy. Beside a charged defect that was alone, with no free carriers, the shifts would be roughly 0.2 eV higher for each positive charge and lower for each negative one, which can be 100% of them, and that isn't added. The few drawn atoms leave the zero of the shifts with a hole unsure by about 0.04 eV, or 8% of a shift of 0.5 eV. In five defects' cells, a cutoff of 600 eV or four k-points moved r²SCAN's shifts by at most 0.01 eV, or 2% of their mean size. Between gases, such shifts were within about 5% of those of PySCF with all electrons, though each metal had only two or three gases. No larger cell was tried, and no second code has repeated a film. Against hydroxyls' measured O 1s shifts in eight crystalline hydroxides and oxyhydroxides, r²SCAN's were 14% (0.16 eV) off on average, mostly too small, which passes our bar of 25%. LAK's and HSE06's were 12% off. In amorphous InGaZnO₄, ZnGa₂O₄ and ZnAl₂O₄, seven separations of O 1s from a metal's line, less the same in that metal's own oxide, were 92% (0.23 eV) off in r²SCAN, which misses that bar, though the sources themselves scatter by 0.1 to 0.3 eV. The shifts of metal–metal bonds in GaSe and InSe had the right sign and were 33% too small, but are too few for a test. No shift at a vacancy or a hydride was checked. Sites with no such form, which can be most of them, give no value. Two sites that lead to one form count once, and a quantity is over those that have it in all its methods. The methods share their atoms, so they can agree on a difference that is only the sample's scatter."], "members": [{"member": "In:Ga:Zn = 2:0:1, cooled at 30 K/ps", "note": "Over 24 values, with a standard error of about 0.05. In 5, the form lies over another that a wider search found at its site. In 9, the form leaves a lasting rearrangement of the film. In 1, the form relaxes to another structure in HSE06.", "r²SCAN": 0.23, "LAK": 0.23, "HSE06": 0.28}, {"member": "In:Ga:Zn = 5:1:3, cooled at 10 K/ps", "note": "Over 13 values, with a standard error of about 0.08. In 4, the form leaves a lasting rearrangement of the film. In 1, the form relaxes to another structure in HSE06. In 4, the form lies over another that a wider search found at its site.", "HSE06": 0.39}, {"member": "In:Ga:Zn = 3:1:2, cooled at 10 K/ps", "note": "Over 17 values, with a standard error of about 0.05. In 5, the form leaves a lasting rearrangement of the film. In 1, the form relaxes to another structure in HSE06."}, {"member": "In:Ga:Zn = 4:2:3, cooled at 10 K/ps", "note": "Over 11 values, with a standard error of about 0.07. In 3, the form leaves a lasting rearrangement of the film. In 1, the form lies over another that a wider search found at its site.", "r²SCAN": 0.49, "LAK": 0.49, "HSE06": 0.55}, {"member": "In:Ga:Zn = 1:1:1, cooled at 10 K/ps", "note": "Over 24 values, with a standard error of about 0.05. In 5, the form leaves a lasting rearrangement of the film. In 3, the form lies over another that a wider search found at its site.", "r²SCAN": 0.41, "LAK": 0.41, "HSE06": 0.46}, {"member": "In:Ga:Zn = 1:3:2, cooled at 10 K/ps", "note": "Over 6 values, with a standard error of about 0.19. In 1, the form lies over another that a wider search found at its site. In 1, the form leaves a lasting rearrangement of the film.", "HSE06": 0.35}]}, {"quantity": "the mean over a film of the O 1s shift of the most changed O within 4 Å at charge +2, with the hole, in eV", "methods_and_checks": ["Plane-wave PAW DFT in VASP 6.6.1, with the potentials In_d, Ga_d_GW, Zn, O and H, at 450 eV, in a periodic amorphous cell of about 72 metal atoms, made self-consistent at the one k-point (¼, ¼, ¼). Each run begins with a rough one in PBEsol, which in a charged cell gives a BRMIX warning, as it starts from neutral atoms. Every run is a single point at a structure that r²SCAN relaxed in our DFT code, in a cell that a learned potential had quenched. A defect's structure is a minimum from a search about one site. It needn't be the lowest there, nor its charge the stable one. The cell has one defect for about 100 O, and a uniform background cancels any charge. Its O are matched to the perfect film's by the least movement, which also names any vacant site, and a distance from the defect is from the nearest of that site and its H. r²SCAN and LAK are meta-GGAs, and HSE06 is a screened hybrid. A shift is a core electron's binding energy, as XPS sees it, less its element's mean in the perfect cell. An initial-state shift has no hole, and is that of the depth of r²SCAN's 1s level, for the metals too. A shift with the hole comes from the cost in total energy of taking an electron from one atom's O 1s, In 3d, Ga 2p or Zn 2p shell and out of the cell, while the valence electrons relax, without spin, and the atoms and the other core electrons are held. That cost less the 1s level's depth is set against its mean over eight O, or two atoms of that metal, drawn at random from the perfect cell, and the difference is added to the initial-state shift. A defect's cell is aligned with the perfect one on the levels of the half of the atoms that lie furthest from the defect. The atoms described are any hydroxyl's O, the nearest metal to any H on metal and, where electrons are trapped, the nearby metal or pair of metals whose spheres gain most s electrons in r²SCAN. Beside an H, those must also match the metals that hold the electrons in our DFT code. If that leaves no O or no metal, the most changed one is added, which is that within 4 Å whose 1s level the defect moves most, up or down. In, Ga and Zn count as bonded to O within 2.65, 2.35 and 2.5 Å, and to H within 2.45, 2.2 and 2.25, and H to O within 1.3. An initial-state shift can have the wrong sign beside a defect: in our first 450 or so defects, r²SCAN's hole added 0.4 to 1.0 eV at a hydroxyl, and took 0.3 to 1.0 eV from a metal with trapped electrons, 0.2 ± 0.1 from a hydride's metal and 0.1 ± 0.2 from an O beside a vacancy. Beside a charged defect that was alone, with no free carriers, the shifts would be roughly 0.2 eV higher for each positive charge and lower for each negative one, which can be 100% of them, and that isn't added. The few drawn atoms leave the zero of the shifts with a hole unsure by about 0.04 eV, or 8% of a shift of 0.5 eV. In five defects' cells, a cutoff of 600 eV or four k-points moved r²SCAN's shifts by at most 0.01 eV, or 2% of their mean size. Between gases, such shifts were within about 5% of those of PySCF with all electrons, though each metal had only two or three gases. No larger cell was tried, and no second code has repeated a film. Against hydroxyls' measured O 1s shifts in eight crystalline hydroxides and oxyhydroxides, r²SCAN's were 14% (0.16 eV) off on average, mostly too small, which passes our bar of 25%. LAK's and HSE06's were 12% off. In amorphous InGaZnO₄, ZnGa₂O₄ and ZnAl₂O₄, seven separations of O 1s from a metal's line, less the same in that metal's own oxide, were 92% (0.23 eV) off in r²SCAN, which misses that bar, though the sources themselves scatter by 0.1 to 0.3 eV. The shifts of metal–metal bonds in GaSe and InSe had the right sign and were 33% too small, but are too few for a test. No shift at a vacancy or a hydride was checked. Sites with no such form, which can be most of them, give no value. Two sites that lead to one form count once, and a quantity is over those that have it in all its methods. The methods share their atoms, so they can agree on a difference that is only the sample's scatter."], "members": [{"member": "In:Ga:Zn = 2:0:1, cooled at 30 K/ps", "note": "Over 35 values, with a standard error of about 0.07. In 11, the form lies over another that a wider search found at its site. In 13, the form leaves a lasting rearrangement of the film. In 1, the form relaxes to another structure in HSE06.", "r²SCAN": 0.23, "LAK": 0.25, "HSE06": 0.25}, {"member": "In:Ga:Zn = 5:1:3, cooled at 10 K/ps", "note": "Over 27 values, with a standard error of about 0.08. In 13, the form leaves a lasting rearrangement of the film. In 1, the form relaxes to another structure in HSE06. In 7, the form lies over another that a wider search found at its site.", "r²SCAN": 0.2, "LAK": 0.21, "HSE06": 0.22}, {"member": "In:Ga:Zn = 3:1:2, cooled at 10 K/ps", "note": "Over 29 values, with a standard error of about 0.07. In 2, the form lies over another that a wider search found at its site. In 10, the form leaves a lasting rearrangement of the film. In 1, the form relaxes to another structure in HSE06.", "r²SCAN": 0.42}, {"member": "In:Ga:Zn = 4:2:3, cooled at 10 K/ps", "note": "Over 24 values, with a standard error of about 0.12. In 3, the form relaxes to another structure in HSE06. In 4, the form leaves a lasting rearrangement of the film. In 2, the form lies over another that a wider search found at its site.", "r²SCAN": 0.43, "HSE06": 0.46}, {"member": "In:Ga:Zn = 1:1:1, cooled at 10 K/ps", "note": "Over 71 values, with a standard error of about 0.05. In 12, the form lies over another that a wider search found at its site. In 19, the form leaves a lasting rearrangement of the film.", "r²SCAN": 0.36, "LAK": 0.37}, {"member": "In:Ga:Zn = 1:3:2, cooled at 10 K/ps", "note": "Over 33 values, with a standard error of about 0.08. In 11, the form leaves a lasting rearrangement of the film. In 5, the form lies over another that a wider search found at its site.", "LAK": 0.36, "HSE06": 0.37}, {"member": "In:Ga:Zn = 0:2:1, cooled at 10 K/ps", "note": "Over 34 values, with a standard error of about 0.09. In 15, the form leaves a lasting rearrangement of the film. In 3, the form lies over another that a wider search found at its site.", "r²SCAN": 0.41, "LAK": 0.42, "HSE06": 0.43}]}, {"quantity": "the mean over a film of the O 1s shift of the most changed O within 4 Å at charge 0, with the hole, in eV", "methods_and_checks": ["Plane-wave PAW DFT in VASP 6.6.1, with the potentials In_d, Ga_d_GW, Zn, O and H, at 450 eV, in a periodic amorphous cell of about 72 metal atoms, made self-consistent at the one k-point (¼, ¼, ¼). Each run begins with a rough one in PBEsol, which in a charged cell gives a BRMIX warning, as it starts from neutral atoms. Every run is a single point at a structure that r²SCAN relaxed in our DFT code, in a cell that a learned potential had quenched. A defect's structure is a minimum from a search about one site. It needn't be the lowest there, nor its charge the stable one. The cell has one defect for about 100 O, and a uniform background cancels any charge. Its O are matched to the perfect film's by the least movement, which also names any vacant site, and a distance from the defect is from the nearest of that site and its H. r²SCAN and LAK are meta-GGAs, and HSE06 is a screened hybrid. A shift is a core electron's binding energy, as XPS sees it, less its element's mean in the perfect cell. An initial-state shift has no hole, and is that of the depth of r²SCAN's 1s level, for the metals too. A shift with the hole comes from the cost in total energy of taking an electron from one atom's O 1s, In 3d, Ga 2p or Zn 2p shell and out of the cell, while the valence electrons relax, without spin, and the atoms and the other core electrons are held. That cost less the 1s level's depth is set against its mean over eight O, or two atoms of that metal, drawn at random from the perfect cell, and the difference is added to the initial-state shift. A defect's cell is aligned with the perfect one on the levels of the half of the atoms that lie furthest from the defect. The atoms described are any hydroxyl's O, the nearest metal to any H on metal and, where electrons are trapped, the nearby metal or pair of metals whose spheres gain most s electrons in r²SCAN. Beside an H, those must also match the metals that hold the electrons in our DFT code. If that leaves no O or no metal, the most changed one is added, which is that within 4 Å whose 1s level the defect moves most, up or down. In, Ga and Zn count as bonded to O within 2.65, 2.35 and 2.5 Å, and to H within 2.45, 2.2 and 2.25, and H to O within 1.3. An initial-state shift can have the wrong sign beside a defect: in our first 450 or so defects, r²SCAN's hole added 0.4 to 1.0 eV at a hydroxyl, and took 0.3 to 1.0 eV from a metal with trapped electrons, 0.2 ± 0.1 from a hydride's metal and 0.1 ± 0.2 from an O beside a vacancy. Beside a charged defect that was alone, with no free carriers, the shifts would be roughly 0.2 eV higher for each positive charge and lower for each negative one, which can be 100% of them, and that isn't added. The few drawn atoms leave the zero of the shifts with a hole unsure by about 0.04 eV, or 8% of a shift of 0.5 eV. In five defects' cells, a cutoff of 600 eV or four k-points moved r²SCAN's shifts by at most 0.01 eV, or 2% of their mean size. Between gases, such shifts were within about 5% of those of PySCF with all electrons, though each metal had only two or three gases. No larger cell was tried, and no second code has repeated a film. Against hydroxyls' measured O 1s shifts in eight crystalline hydroxides and oxyhydroxides, r²SCAN's were 14% (0.16 eV) off on average, mostly too small, which passes our bar of 25%. LAK's and HSE06's were 12% off. In amorphous InGaZnO₄, ZnGa₂O₄ and ZnAl₂O₄, seven separations of O 1s from a metal's line, less the same in that metal's own oxide, were 92% (0.23 eV) off in r²SCAN, which misses that bar, though the sources themselves scatter by 0.1 to 0.3 eV. The shifts of metal–metal bonds in GaSe and InSe had the right sign and were 33% too small, but are too few for a test. No shift at a vacancy or a hydride was checked. Sites with no such form, which can be most of them, give no value. Two sites that lead to one form count once, and a quantity is over those that have it in all its methods. The methods share their atoms, so they can agree on a difference that is only the sample's scatter."], "members": [{"member": "In:Ga:Zn = 2:0:1, cooled at 30 K/ps", "note": "Over 23 values, with a standard error of about 0.06. In 9, the form is shallow in r²SCAN, and may ionise in a larger cell. In 7, the form leaves a lasting rearrangement of the film. In 2, the form relaxes to another structure in HSE06.", "r²SCAN": -0.1, "LAK": -0.11, "HSE06": -0.12}, {"member": "In:Ga:Zn = 5:1:3, cooled at 10 K/ps", "note": "Over 21 values, with a standard error of about 0.08. In 5, the form is shallow in r²SCAN, and may ionise in a larger cell. In 3, the form relaxes to another structure in HSE06.", "r²SCAN": -0.15, "LAK": -0.16, "HSE06": -0.17}, {"member": "In:Ga:Zn = 3:1:2, cooled at 10 K/ps", "note": "Over 24 values, with a standard error of about 0.08. In 8, the form is shallow in r²SCAN, and may ionise in a larger cell. In 6, the form leaves a lasting rearrangement of the film.", "r²SCAN": 0.03, "LAK": 0.0, "HSE06": 0.01}, {"member": "In:Ga:Zn = 4:2:3, cooled at 10 K/ps", "note": "Over 23 values, with a standard error of about 0.07. In 5, the form is shallow in r²SCAN, and may ionise in a larger cell. In 1, the form leaves a lasting rearrangement of the film.", "r²SCAN": -0.21, "LAK": -0.23, "HSE06": -0.23}, {"member": "In:Ga:Zn = 1:1:1, cooled at 10 K/ps", "note": "Over 64 values, with a standard error of about 0.06. In 6, the form is shallow in r²SCAN, and may ionise in a larger cell. In 7, the form leaves a lasting rearrangement of the film.", "r²SCAN": -0.07, "LAK": -0.08, "HSE06": -0.09}, {"member": "In:Ga:Zn = 1:3:2, cooled at 10 K/ps", "note": "Over 32 values, with a standard error of about 0.08. In 1, the form lies over another that a wider search found at its site. In 2, the form leaves a lasting rearrangement of the film.", "r²SCAN": 0.09, "LAK": 0.08, "HSE06": 0.08}, {"member": "In:Ga:Zn = 0:2:1, cooled at 10 K/ps", "note": "Over 32 values, with a standard error of about 0.10. In 8, the form leaves a lasting rearrangement of the film.", "r²SCAN": -0.15, "LAK": -0.15, "HSE06": -0.16}], "agreement": {"margin": 0.14, "all methods": {"on_each_member's_sign": {"agree": 3, "disagree": 0, "too_close_to_tell": 4}, "on_each_pair's_order": {"agree": 8, "disagree": 0, "too_close_to_tell": 13}}, "LAK against r²SCAN": {"on_each_member's_sign": {"agree": 3, "disagree": 0, "too_close_to_tell": 4}, "on_each_pair's_order": {"agree": 8, "disagree": 0, "too_close_to_tell": 13}, "mean_difference": -0.0129, "mean_absolute_difference_as_percent_of_the_mean_size": null, "mean_absolute_difference_in_changes_between_members_as_percent_of_their_mean_size": null}, "HSE06 against r²SCAN": {"on_each_member's_sign": {"agree": 3, "disagree": 0, "too_close_to_tell": 4}, "on_each_pair's_order": {"agree": 8, "disagree": 0, "too_close_to_tell": 13}, "mean_difference": -0.0171, "mean_absolute_difference_as_percent_of_the_mean_size": null, "mean_absolute_difference_in_changes_between_members_as_percent_of_their_mean_size": null}}}, {"quantity": "the mean over a film of the Zn 2p shift of the most changed metal within 4 Å at charge +2, with the hole, in eV", "methods_and_checks": ["Plane-wave PAW DFT in VASP 6.6.1, with the potentials In_d, Ga_d_GW, Zn, O and H, at 450 eV, in a periodic amorphous cell of about 72 metal atoms, made self-consistent at the one k-point (¼, ¼, ¼). Each run begins with a rough one in PBEsol, which in a charged cell gives a BRMIX warning, as it starts from neutral atoms. Every run is a single point at a structure that r²SCAN relaxed in our DFT code, in a cell that a learned potential had quenched. A defect's structure is a minimum from a search about one site. It needn't be the lowest there, nor its charge the stable one. The cell has one defect for about 100 O, and a uniform background cancels any charge. Its O are matched to the perfect film's by the least movement, which also names any vacant site, and a distance from the defect is from the nearest of that site and its H. r²SCAN and LAK are meta-GGAs, and HSE06 is a screened hybrid. A shift is a core electron's binding energy, as XPS sees it, less its element's mean in the perfect cell. An initial-state shift has no hole, and is that of the depth of r²SCAN's 1s level, for the metals too. A shift with the hole comes from the cost in total energy of taking an electron from one atom's O 1s, In 3d, Ga 2p or Zn 2p shell and out of the cell, while the valence electrons relax, without spin, and the atoms and the other core electrons are held. That cost less the 1s level's depth is set against its mean over eight O, or two atoms of that metal, drawn at random from the perfect cell, and the difference is added to the initial-state shift. A defect's cell is aligned with the perfect one on the levels of the half of the atoms that lie furthest from the defect. The atoms described are any hydroxyl's O, the nearest metal to any H on metal and, where electrons are trapped, the nearby metal or pair of metals whose spheres gain most s electrons in r²SCAN. Beside an H, those must also match the metals that hold the electrons in our DFT code. If that leaves no O or no metal, the most changed one is added, which is that within 4 Å whose 1s level the defect moves most, up or down. In, Ga and Zn count as bonded to O within 2.65, 2.35 and 2.5 Å, and to H within 2.45, 2.2 and 2.25, and H to O within 1.3. An initial-state shift can have the wrong sign beside a defect: in our first 450 or so defects, r²SCAN's hole added 0.4 to 1.0 eV at a hydroxyl, and took 0.3 to 1.0 eV from a metal with trapped electrons, 0.2 ± 0.1 from a hydride's metal and 0.1 ± 0.2 from an O beside a vacancy. Beside a charged defect that was alone, with no free carriers, the shifts would be roughly 0.2 eV higher for each positive charge and lower for each negative one, which can be 100% of them, and that isn't added. The few drawn atoms leave the zero of the shifts with a hole unsure by about 0.04 eV, or 8% of a shift of 0.5 eV. In five defects' cells, a cutoff of 600 eV or four k-points moved r²SCAN's shifts by at most 0.01 eV, or 2% of their mean size. Between gases, such shifts were within about 5% of those of PySCF with all electrons, though each metal had only two or three gases. No larger cell was tried, and no second code has repeated a film. Against hydroxyls' measured O 1s shifts in eight crystalline hydroxides and oxyhydroxides, r²SCAN's were 14% (0.16 eV) off on average, mostly too small, which passes our bar of 25%. LAK's and HSE06's were 12% off. In amorphous InGaZnO₄, ZnGa₂O₄ and ZnAl₂O₄, seven separations of O 1s from a metal's line, less the same in that metal's own oxide, were 92% (0.23 eV) off in r²SCAN, which misses that bar, though the sources themselves scatter by 0.1 to 0.3 eV. The shifts of metal–metal bonds in GaSe and InSe had the right sign and were 33% too small, but are too few for a test. No shift at a vacancy or a hydride was checked. Sites with no such form, which can be most of them, give no value. Two sites that lead to one form count once, and a quantity is over those that have it in all its methods. The methods share their atoms, so they can agree on a difference that is only the sample's scatter."], "members": [{"member": "In:Ga:Zn = 2:0:1, cooled at 30 K/ps", "note": "Over 11 values, with a standard error of about 0.11. In 4, the form leaves a lasting rearrangement of the film. In 6, the form lies over another that a wider search found at its site."}, {"member": "In:Ga:Zn = 5:1:3, cooled at 10 K/ps", "note": "Over 13 values, with a standard error of about 0.15. In 9, the form leaves a lasting rearrangement of the film. In 3, the form lies over another that a wider search found at its site."}, {"member": "In:Ga:Zn = 3:1:2, cooled at 10 K/ps", "note": "Over 12 values, with a standard error of about 0.08. In 2, the form lies over another that a wider search found at its site. In 5, the form leaves a lasting rearrangement of the film.", "r²SCAN": 0.5, "LAK": 0.52, "HSE06": 0.53}, {"member": "In:Ga:Zn = 4:2:3, cooled at 10 K/ps", "note": "Over 11 values, with a standard error of about 0.12. In 2, the form relaxes to another structure in HSE06. In 1, the form leaves a lasting rearrangement of the film.", "LAK": 0.49, "HSE06": 0.5}, {"member": "In:Ga:Zn = 1:1:1, cooled at 10 K/ps", "note": "Over 36 values, with a standard error of about 0.07. In 8, the form lies over another that a wider search found at its site. In 9, the form leaves a lasting rearrangement of the film.", "r²SCAN": 0.5, "LAK": 0.51, "HSE06": 0.55}, {"member": "In:Ga:Zn = 1:3:2, cooled at 10 K/ps", "note": "Over 13 values, with a standard error of about 0.15. In 5, the form leaves a lasting rearrangement of the film. In 2, the form lies over another that a wider search found at its site.", "LAK": 0.3}, {"member": "In:Ga:Zn = 0:2:1, cooled at 10 K/ps", "note": "Over 12 values, with a standard error of about 0.12. In 5, the form leaves a lasting rearrangement of the film. In 1, the form lies over another that a wider search found at its site.", "LAK": 0.47, "HSE06": 0.51}]}, {"quantity": "the mean over a film of the change from the perfect film in the mean initial-state shift of the O within 4 Å of the defect at charge +2, in eV", "methods_and_checks": ["Plane-wave PAW DFT in VASP 6.6.1, with the potentials In_d, Ga_d_GW, Zn, O and H, at 450 eV, in a periodic amorphous cell of about 72 metal atoms, made self-consistent at the one k-point (¼, ¼, ¼). Each run begins with a rough one in PBEsol, which in a charged cell gives a BRMIX warning, as it starts from neutral atoms. Every run is a single point at a structure that r²SCAN relaxed in our DFT code, in a cell that a learned potential had quenched. A defect's structure is a minimum from a search about one site. It needn't be the lowest there, nor its charge the stable one. The cell has one defect for about 100 O, and a uniform background cancels any charge. Its O are matched to the perfect film's by the least movement, which also names any vacant site, and a distance from the defect is from the nearest of that site and its H. r²SCAN and LAK are meta-GGAs, and HSE06 is a screened hybrid. A shift is a core electron's binding energy, as XPS sees it, less its element's mean in the perfect cell. An initial-state shift has no hole, and is that of the depth of r²SCAN's 1s level, for the metals too. A shift with the hole comes from the cost in total energy of taking an electron from one atom's O 1s, In 3d, Ga 2p or Zn 2p shell and out of the cell, while the valence electrons relax, without spin, and the atoms and the other core electrons are held. That cost less the 1s level's depth is set against its mean over eight O, or two atoms of that metal, drawn at random from the perfect cell, and the difference is added to the initial-state shift. A defect's cell is aligned with the perfect one on the levels of the half of the atoms that lie furthest from the defect. The atoms described are any hydroxyl's O, the nearest metal to any H on metal and, where electrons are trapped, the nearby metal or pair of metals whose spheres gain most s electrons in r²SCAN. Beside an H, those must also match the metals that hold the electrons in our DFT code. If that leaves no O or no metal, the most changed one is added, which is that within 4 Å whose 1s level the defect moves most, up or down. In, Ga and Zn count as bonded to O within 2.65, 2.35 and 2.5 Å, and to H within 2.45, 2.2 and 2.25, and H to O within 1.3. An initial-state shift can have the wrong sign beside a defect: in our first 450 or so defects, r²SCAN's hole added 0.4 to 1.0 eV at a hydroxyl, and took 0.3 to 1.0 eV from a metal with trapped electrons, 0.2 ± 0.1 from a hydride's metal and 0.1 ± 0.2 from an O beside a vacancy. Beside a charged defect that was alone, with no free carriers, the shifts would be roughly 0.2 eV higher for each positive charge and lower for each negative one, which can be 100% of them, and that isn't added. The few drawn atoms leave the zero of the shifts with a hole unsure by about 0.04 eV, or 8% of a shift of 0.5 eV. In five defects' cells, a cutoff of 600 eV or four k-points moved r²SCAN's shifts by at most 0.01 eV, or 2% of their mean size. Between gases, such shifts were within about 5% of those of PySCF with all electrons, though each metal had only two or three gases. No larger cell was tried, and no second code has repeated a film. Against hydroxyls' measured O 1s shifts in eight crystalline hydroxides and oxyhydroxides, r²SCAN's were 14% (0.16 eV) off on average, mostly too small, which passes our bar of 25%. LAK's and HSE06's were 12% off. In amorphous InGaZnO₄, ZnGa₂O₄ and ZnAl₂O₄, seven separations of O 1s from a metal's line, less the same in that metal's own oxide, were 92% (0.23 eV) off in r²SCAN, which misses that bar, though the sources themselves scatter by 0.1 to 0.3 eV. The shifts of metal–metal bonds in GaSe and InSe had the right sign and were 33% too small, but are too few for a test. No shift at a vacancy or a hydride was checked. Sites with no such form, which can be most of them, give no value. Two sites that lead to one form count once, and a quantity is over those that have it in all its methods. The methods share their atoms, so they can agree on a difference that is only the sample's scatter."], "members": [{"member": "In:Ga:Zn = 2:0:1, cooled at 30 K/ps", "note": "Over 35 values, with a standard error of about 0.02. In 11, the form lies over another that a wider search found at its site. In 13, the form leaves a lasting rearrangement of the film. In 1, the form relaxes to another structure in HSE06.", "r²SCAN": 0.16}, {"member": "In:Ga:Zn = 5:1:3, cooled at 10 K/ps", "note": "Over 27 values, with a standard error of about 0.03. In 13, the form leaves a lasting rearrangement of the film. In 1, the form relaxes to another structure in HSE06. In 7, the form lies over another that a wider search found at its site.", "r²SCAN": 0.14}, {"member": "In:Ga:Zn = 3:1:2, cooled at 10 K/ps", "note": "Over 29 values, with a standard error of about 0.02. In 2, the form lies over another that a wider search found at its site. In 10, the form leaves a lasting rearrangement of the film. In 1, the form relaxes to another structure in HSE06.", "r²SCAN": 0.18}, {"member": "In:Ga:Zn = 4:2:3, cooled at 10 K/ps", "note": "Over 24 values, with a standard error of about 0.02. In 3, the form relaxes to another structure in HSE06. In 4, the form leaves a lasting rearrangement of the film. In 2, the form lies over another that a wider search found at its site.", "r²SCAN": 0.18}, {"member": "In:Ga:Zn = 1:1:1, cooled at 10 K/ps", "note": "Over 71 values, with a standard error of about 0.02. In 12, the form lies over another that a wider search found at its site. In 19, the form leaves a lasting rearrangement of the film.", "r²SCAN": 0.19}, {"member": "In:Ga:Zn = 1:3:2, cooled at 10 K/ps", "note": "Over 33 values, with a standard error of about 0.03. In 11, the form leaves a lasting rearrangement of the film. In 5, the form lies over another that a wider search found at its site.", "r²SCAN": 0.18}, {"member": "In:Ga:Zn = 0:2:1, cooled at 10 K/ps", "note": "Over 34 values, with a standard error of about 0.02. In 15, the form leaves a lasting rearrangement of the film. In 3, the form lies over another that a wider search found at its site.", "r²SCAN": 0.18}]}, {"quantity": "the mean over a film of the change from the perfect film in the mean initial-state shift of the O within 4 Å of the defect at charge 0, in eV", "methods_and_checks": ["Plane-wave PAW DFT in VASP 6.6.1, with the potentials In_d, Ga_d_GW, Zn, O and H, at 450 eV, in a periodic amorphous cell of about 72 metal atoms, made self-consistent at the one k-point (¼, ¼, ¼). Each run begins with a rough one in PBEsol, which in a charged cell gives a BRMIX warning, as it starts from neutral atoms. Every run is a single point at a structure that r²SCAN relaxed in our DFT code, in a cell that a learned potential had quenched. A defect's structure is a minimum from a search about one site. It needn't be the lowest there, nor its charge the stable one. The cell has one defect for about 100 O, and a uniform background cancels any charge. Its O are matched to the perfect film's by the least movement, which also names any vacant site, and a distance from the defect is from the nearest of that site and its H. r²SCAN and LAK are meta-GGAs, and HSE06 is a screened hybrid. A shift is a core electron's binding energy, as XPS sees it, less its element's mean in the perfect cell. An initial-state shift has no hole, and is that of the depth of r²SCAN's 1s level, for the metals too. A shift with the hole comes from the cost in total energy of taking an electron from one atom's O 1s, In 3d, Ga 2p or Zn 2p shell and out of the cell, while the valence electrons relax, without spin, and the atoms and the other core electrons are held. That cost less the 1s level's depth is set against its mean over eight O, or two atoms of that metal, drawn at random from the perfect cell, and the difference is added to the initial-state shift. A defect's cell is aligned with the perfect one on the levels of the half of the atoms that lie furthest from the defect. The atoms described are any hydroxyl's O, the nearest metal to any H on metal and, where electrons are trapped, the nearby metal or pair of metals whose spheres gain most s electrons in r²SCAN. Beside an H, those must also match the metals that hold the electrons in our DFT code. If that leaves no O or no metal, the most changed one is added, which is that within 4 Å whose 1s level the defect moves most, up or down. In, Ga and Zn count as bonded to O within 2.65, 2.35 and 2.5 Å, and to H within 2.45, 2.2 and 2.25, and H to O within 1.3. An initial-state shift can have the wrong sign beside a defect: in our first 450 or so defects, r²SCAN's hole added 0.4 to 1.0 eV at a hydroxyl, and took 0.3 to 1.0 eV from a metal with trapped electrons, 0.2 ± 0.1 from a hydride's metal and 0.1 ± 0.2 from an O beside a vacancy. Beside a charged defect that was alone, with no free carriers, the shifts would be roughly 0.2 eV higher for each positive charge and lower for each negative one, which can be 100% of them, and that isn't added. The few drawn atoms leave the zero of the shifts with a hole unsure by about 0.04 eV, or 8% of a shift of 0.5 eV. In five defects' cells, a cutoff of 600 eV or four k-points moved r²SCAN's shifts by at most 0.01 eV, or 2% of their mean size. Between gases, such shifts were within about 5% of those of PySCF with all electrons, though each metal had only two or three gases. No larger cell was tried, and no second code has repeated a film. Against hydroxyls' measured O 1s shifts in eight crystalline hydroxides and oxyhydroxides, r²SCAN's were 14% (0.16 eV) off on average, mostly too small, which passes our bar of 25%. LAK's and HSE06's were 12% off. In amorphous InGaZnO₄, ZnGa₂O₄ and ZnAl₂O₄, seven separations of O 1s from a metal's line, less the same in that metal's own oxide, were 92% (0.23 eV) off in r²SCAN, which misses that bar, though the sources themselves scatter by 0.1 to 0.3 eV. The shifts of metal–metal bonds in GaSe and InSe had the right sign and were 33% too small, but are too few for a test. No shift at a vacancy or a hydride was checked. Sites with no such form, which can be most of them, give no value. Two sites that lead to one form count once, and a quantity is over those that have it in all its methods. The methods share their atoms, so they can agree on a difference that is only the sample's scatter."], "members": [{"member": "In:Ga:Zn = 2:0:1, cooled at 30 K/ps", "note": "Over 23 values, with a standard error of about 0.03. In 9, the form is shallow in r²SCAN, and may ionise in a larger cell. In 7, the form leaves a lasting rearrangement of the film. In 2, the form relaxes to another structure in HSE06.", "r²SCAN": 0.06}, {"member": "In:Ga:Zn = 5:1:3, cooled at 10 K/ps", "note": "Over 21 values, with a standard error of about 0.02. In 5, the form is shallow in r²SCAN, and may ionise in a larger cell. In 3, the form relaxes to another structure in HSE06.", "r²SCAN": 0.01}, {"member": "In:Ga:Zn = 3:1:2, cooled at 10 K/ps", "note": "Over 24 values, with a standard error of about 0.02. In 8, the form is shallow in r²SCAN, and may ionise in a larger cell. In 6, the form leaves a lasting rearrangement of the film.", "r²SCAN": 0.01}, {"member": "In:Ga:Zn = 4:2:3, cooled at 10 K/ps", "note": "Over 23 values, with a standard error of about 0.02. In 5, the form is shallow in r²SCAN, and may ionise in a larger cell. In 1, the form leaves a lasting rearrangement of the film.", "r²SCAN": 0.03}, {"member": "In:Ga:Zn = 1:1:1, cooled at 10 K/ps", "note": "Over 64 values, with a standard error of about 0.010. In 6, the form is shallow in r²SCAN, and may ionise in a larger cell. In 7, the form leaves a lasting rearrangement of the film.", "r²SCAN": 0.03}, {"member": "In:Ga:Zn = 1:3:2, cooled at 10 K/ps", "note": "Over 32 values, with a standard error of about 0.02. In 1, the form lies over another that a wider search found at its site. In 2, the form leaves a lasting rearrangement of the film.", "r²SCAN": 0.01}, {"member": "In:Ga:Zn = 0:2:1, cooled at 10 K/ps", "note": "Over 32 values, with a standard error of about 0.02. In 8, the form leaves a lasting rearrangement of the film.", "r²SCAN": -0.03}]}, {"quantity": "the mean over a film of the change from the perfect film in the number of the cell's O with an initial-state shift of over +0.8 eV at charge +2", "methods_and_checks": ["Plane-wave PAW DFT in VASP 6.6.1, with the potentials In_d, Ga_d_GW, Zn, O and H, at 450 eV, in a periodic amorphous cell of about 72 metal atoms, made self-consistent at the one k-point (¼, ¼, ¼). Each run begins with a rough one in PBEsol, which in a charged cell gives a BRMIX warning, as it starts from neutral atoms. Every run is a single point at a structure that r²SCAN relaxed in our DFT code, in a cell that a learned potential had quenched. A defect's structure is a minimum from a search about one site. It needn't be the lowest there, nor its charge the stable one. The cell has one defect for about 100 O, and a uniform background cancels any charge. Its O are matched to the perfect film's by the least movement, which also names any vacant site, and a distance from the defect is from the nearest of that site and its H. r²SCAN and LAK are meta-GGAs, and HSE06 is a screened hybrid. A shift is a core electron's binding energy, as XPS sees it, less its element's mean in the perfect cell. An initial-state shift has no hole, and is that of the depth of r²SCAN's 1s level, for the metals too. A shift with the hole comes from the cost in total energy of taking an electron from one atom's O 1s, In 3d, Ga 2p or Zn 2p shell and out of the cell, while the valence electrons relax, without spin, and the atoms and the other core electrons are held. That cost less the 1s level's depth is set against its mean over eight O, or two atoms of that metal, drawn at random from the perfect cell, and the difference is added to the initial-state shift. A defect's cell is aligned with the perfect one on the levels of the half of the atoms that lie furthest from the defect. The atoms described are any hydroxyl's O, the nearest metal to any H on metal and, where electrons are trapped, the nearby metal or pair of metals whose spheres gain most s electrons in r²SCAN. Beside an H, those must also match the metals that hold the electrons in our DFT code. If that leaves no O or no metal, the most changed one is added, which is that within 4 Å whose 1s level the defect moves most, up or down. In, Ga and Zn count as bonded to O within 2.65, 2.35 and 2.5 Å, and to H within 2.45, 2.2 and 2.25, and H to O within 1.3. An initial-state shift can have the wrong sign beside a defect: in our first 450 or so defects, r²SCAN's hole added 0.4 to 1.0 eV at a hydroxyl, and took 0.3 to 1.0 eV from a metal with trapped electrons, 0.2 ± 0.1 from a hydride's metal and 0.1 ± 0.2 from an O beside a vacancy. Beside a charged defect that was alone, with no free carriers, the shifts would be roughly 0.2 eV higher for each positive charge and lower for each negative one, which can be 100% of them, and that isn't added. The few drawn atoms leave the zero of the shifts with a hole unsure by about 0.04 eV, or 8% of a shift of 0.5 eV. In five defects' cells, a cutoff of 600 eV or four k-points moved r²SCAN's shifts by at most 0.01 eV, or 2% of their mean size. Between gases, such shifts were within about 5% of those of PySCF with all electrons, though each metal had only two or three gases. No larger cell was tried, and no second code has repeated a film. Against hydroxyls' measured O 1s shifts in eight crystalline hydroxides and oxyhydroxides, r²SCAN's were 14% (0.16 eV) off on average, mostly too small, which passes our bar of 25%. LAK's and HSE06's were 12% off. In amorphous InGaZnO₄, ZnGa₂O₄ and ZnAl₂O₄, seven separations of O 1s from a metal's line, less the same in that metal's own oxide, were 92% (0.23 eV) off in r²SCAN, which misses that bar, though the sources themselves scatter by 0.1 to 0.3 eV. The shifts of metal–metal bonds in GaSe and InSe had the right sign and were 33% too small, but are too few for a test. No shift at a vacancy or a hydride was checked. Sites with no such form, which can be most of them, give no value. Two sites that lead to one form count once, and a quantity is over those that have it in all its methods. The methods share their atoms, so they can agree on a difference that is only the sample's scatter."], "members": [{"member": "In:Ga:Zn = 2:0:1, cooled at 30 K/ps", "note": "Over 35 values, with a standard error of about 0.17. In 11, the form lies over another that a wider search found at its site. In 13, the form leaves a lasting rearrangement of the film. In 1, the form relaxes to another structure in HSE06.", "r²SCAN": 0.49}, {"member": "In:Ga:Zn = 5:1:3, cooled at 10 K/ps", "note": "Over 27 values, with a standard error of about 0.16. In 13, the form leaves a lasting rearrangement of the film. In 1, the form relaxes to another structure in HSE06. In 7, the form lies over another that a wider search found at its site.", "r²SCAN": 0.04}, {"member": "In:Ga:Zn = 3:1:2, cooled at 10 K/ps", "note": "Over 29 values, with a standard error of about 0.24. In 2, the form lies over another that a wider search found at its site. In 10, the form leaves a lasting rearrangement of the film. In 1, the form relaxes to another structure in HSE06."}, {"member": "In:Ga:Zn = 4:2:3, cooled at 10 K/ps", "note": "Over 24 values, with a standard error of about 0.20. In 3, the form relaxes to another structure in HSE06. In 4, the form leaves a lasting rearrangement of the film. In 2, the form lies over another that a wider search found at its site.", "r²SCAN": 0.92}, {"member": "In:Ga:Zn = 1:1:1, cooled at 10 K/ps", "note": "Over 71 values, with a standard error of about 0.15. In 12, the form lies over another that a wider search found at its site. In 19, the form leaves a lasting rearrangement of the film.", "r²SCAN": 1.42}, {"member": "In:Ga:Zn = 1:3:2, cooled at 10 K/ps", "note": "Over 33 values, with a standard error of about 0.24. In 11, the form leaves a lasting rearrangement of the film. In 5, the form lies over another that a wider search found at its site.", "r²SCAN": 1.36}, {"member": "In:Ga:Zn = 0:2:1, cooled at 10 K/ps", "note": "Over 34 values, with a standard error of about 0.40. In 15, the form leaves a lasting rearrangement of the film. In 3, the form lies over another that a wider search found at its site.", "r²SCAN": 1.24}]}, {"quantity": "the mean over a film of the change from the perfect film in the number of the cell's O with an initial-state shift of over +0.8 eV at charge 0", "methods_and_checks": ["Plane-wave PAW DFT in VASP 6.6.1, with the potentials In_d, Ga_d_GW, Zn, O and H, at 450 eV, in a periodic amorphous cell of about 72 metal atoms, made self-consistent at the one k-point (¼, ¼, ¼). Each run begins with a rough one in PBEsol, which in a charged cell gives a BRMIX warning, as it starts from neutral atoms. Every run is a single point at a structure that r²SCAN relaxed in our DFT code, in a cell that a learned potential had quenched. A defect's structure is a minimum from a search about one site. It needn't be the lowest there, nor its charge the stable one. The cell has one defect for about 100 O, and a uniform background cancels any charge. Its O are matched to the perfect film's by the least movement, which also names any vacant site, and a distance from the defect is from the nearest of that site and its H. r²SCAN and LAK are meta-GGAs, and HSE06 is a screened hybrid. A shift is a core electron's binding energy, as XPS sees it, less its element's mean in the perfect cell. An initial-state shift has no hole, and is that of the depth of r²SCAN's 1s level, for the metals too. A shift with the hole comes from the cost in total energy of taking an electron from one atom's O 1s, In 3d, Ga 2p or Zn 2p shell and out of the cell, while the valence electrons relax, without spin, and the atoms and the other core electrons are held. That cost less the 1s level's depth is set against its mean over eight O, or two atoms of that metal, drawn at random from the perfect cell, and the difference is added to the initial-state shift. A defect's cell is aligned with the perfect one on the levels of the half of the atoms that lie furthest from the defect. The atoms described are any hydroxyl's O, the nearest metal to any H on metal and, where electrons are trapped, the nearby metal or pair of metals whose spheres gain most s electrons in r²SCAN. Beside an H, those must also match the metals that hold the electrons in our DFT code. If that leaves no O or no metal, the most changed one is added, which is that within 4 Å whose 1s level the defect moves most, up or down. In, Ga and Zn count as bonded to O within 2.65, 2.35 and 2.5 Å, and to H within 2.45, 2.2 and 2.25, and H to O within 1.3. An initial-state shift can have the wrong sign beside a defect: in our first 450 or so defects, r²SCAN's hole added 0.4 to 1.0 eV at a hydroxyl, and took 0.3 to 1.0 eV from a metal with trapped electrons, 0.2 ± 0.1 from a hydride's metal and 0.1 ± 0.2 from an O beside a vacancy. Beside a charged defect that was alone, with no free carriers, the shifts would be roughly 0.2 eV higher for each positive charge and lower for each negative one, which can be 100% of them, and that isn't added. The few drawn atoms leave the zero of the shifts with a hole unsure by about 0.04 eV, or 8% of a shift of 0.5 eV. In five defects' cells, a cutoff of 600 eV or four k-points moved r²SCAN's shifts by at most 0.01 eV, or 2% of their mean size. Between gases, such shifts were within about 5% of those of PySCF with all electrons, though each metal had only two or three gases. No larger cell was tried, and no second code has repeated a film. Against hydroxyls' measured O 1s shifts in eight crystalline hydroxides and oxyhydroxides, r²SCAN's were 14% (0.16 eV) off on average, mostly too small, which passes our bar of 25%. LAK's and HSE06's were 12% off. In amorphous InGaZnO₄, ZnGa₂O₄ and ZnAl₂O₄, seven separations of O 1s from a metal's line, less the same in that metal's own oxide, were 92% (0.23 eV) off in r²SCAN, which misses that bar, though the sources themselves scatter by 0.1 to 0.3 eV. The shifts of metal–metal bonds in GaSe and InSe had the right sign and were 33% too small, but are too few for a test. No shift at a vacancy or a hydride was checked. Sites with no such form, which can be most of them, give no value. Two sites that lead to one form count once, and a quantity is over those that have it in all its methods. The methods share their atoms, so they can agree on a difference that is only the sample's scatter."], "members": [{"member": "In:Ga:Zn = 2:0:1, cooled at 30 K/ps", "note": "Over 23 values, with a standard error of about 0.12. In 9, the form is shallow in r²SCAN, and may ionise in a larger cell. In 7, the form leaves a lasting rearrangement of the film. In 2, the form relaxes to another structure in HSE06.", "r²SCAN": 0.04}, {"member": "In:Ga:Zn = 5:1:3, cooled at 10 K/ps", "note": "Over 21 values, with a standard error of about 0.22. In 5, the form is shallow in r²SCAN, and may ionise in a larger cell. In 3, the form relaxes to another structure in HSE06.", "r²SCAN": -0.14}, {"member": "In:Ga:Zn = 3:1:2, cooled at 10 K/ps", "note": "Over 24 values, with a standard error of about 0.16. In 8, the form is shallow in r²SCAN, and may ionise in a larger cell. In 6, the form leaves a lasting rearrangement of the film."}, {"member": "In:Ga:Zn = 4:2:3, cooled at 10 K/ps", "note": "Over 23 values, with a standard error of about 0.20. In 5, the form is shallow in r²SCAN, and may ionise in a larger cell. In 1, the form leaves a lasting rearrangement of the film.", "r²SCAN": -0.35}, {"member": "In:Ga:Zn = 1:1:1, cooled at 10 K/ps", "note": "Over 64 values, with a standard error of about 0.12. In 6, the form is shallow in r²SCAN, and may ionise in a larger cell. In 7, the form leaves a lasting rearrangement of the film."}, {"member": "In:Ga:Zn = 1:3:2, cooled at 10 K/ps", "note": "Over 32 values, with a standard error of about 0.19. In 1, the form lies over another that a wider search found at its site. In 2, the form leaves a lasting rearrangement of the film.", "r²SCAN": 0.41}, {"member": "In:Ga:Zn = 0:2:1, cooled at 10 K/ps", "note": "Over 32 values, with a standard error of about 0.24. In 8, the form leaves a lasting rearrangement of the film.", "r²SCAN": -0.03}]}, {"quantity": "the mean over a film of the Ga 2p shift of a metal with a share of the trapped electrons at charge 0, with the hole, in eV", "methods_and_checks": ["Plane-wave PAW DFT in VASP 6.6.1, with the potentials In_d, Ga_d_GW, Zn, O and H, at 450 eV, in a periodic amorphous cell of about 72 metal atoms, made self-consistent at the one k-point (¼, ¼, ¼). Each run begins with a rough one in PBEsol, which in a charged cell gives a BRMIX warning, as it starts from neutral atoms. Every run is a single point at a structure that r²SCAN relaxed in our DFT code, in a cell that a learned potential had quenched. A defect's structure is a minimum from a search about one site. It needn't be the lowest there, nor its charge the stable one. The cell has one defect for about 100 O, and a uniform background cancels any charge. Its O are matched to the perfect film's by the least movement, which also names any vacant site, and a distance from the defect is from the nearest of that site and its H. r²SCAN and LAK are meta-GGAs, and HSE06 is a screened hybrid. A shift is a core electron's binding energy, as XPS sees it, less its element's mean in the perfect cell. An initial-state shift has no hole, and is that of the depth of r²SCAN's 1s level, for the metals too. A shift with the hole comes from the cost in total energy of taking an electron from one atom's O 1s, In 3d, Ga 2p or Zn 2p shell and out of the cell, while the valence electrons relax, without spin, and the atoms and the other core electrons are held. That cost less the 1s level's depth is set against its mean over eight O, or two atoms of that metal, drawn at random from the perfect cell, and the difference is added to the initial-state shift. A defect's cell is aligned with the perfect one on the levels of the half of the atoms that lie furthest from the defect. The atoms described are any hydroxyl's O, the nearest metal to any H on metal and, where electrons are trapped, the nearby metal or pair of metals whose spheres gain most s electrons in r²SCAN. Beside an H, those must also match the metals that hold the electrons in our DFT code. If that leaves no O or no metal, the most changed one is added, which is that within 4 Å whose 1s level the defect moves most, up or down. In, Ga and Zn count as bonded to O within 2.65, 2.35 and 2.5 Å, and to H within 2.45, 2.2 and 2.25, and H to O within 1.3. An initial-state shift can have the wrong sign beside a defect: in our first 450 or so defects, r²SCAN's hole added 0.4 to 1.0 eV at a hydroxyl, and took 0.3 to 1.0 eV from a metal with trapped electrons, 0.2 ± 0.1 from a hydride's metal and 0.1 ± 0.2 from an O beside a vacancy. Beside a charged defect that was alone, with no free carriers, the shifts would be roughly 0.2 eV higher for each positive charge and lower for each negative one, which can be 100% of them, and that isn't added. The few drawn atoms leave the zero of the shifts with a hole unsure by about 0.04 eV, or 8% of a shift of 0.5 eV. In five defects' cells, a cutoff of 600 eV or four k-points moved r²SCAN's shifts by at most 0.01 eV, or 2% of their mean size. Between gases, such shifts were within about 5% of those of PySCF with all electrons, though each metal had only two or three gases. No larger cell was tried, and no second code has repeated a film. Against hydroxyls' measured O 1s shifts in eight crystalline hydroxides and oxyhydroxides, r²SCAN's were 14% (0.16 eV) off on average, mostly too small, which passes our bar of 25%. LAK's and HSE06's were 12% off. In amorphous InGaZnO₄, ZnGa₂O₄ and ZnAl₂O₄, seven separations of O 1s from a metal's line, less the same in that metal's own oxide, were 92% (0.23 eV) off in r²SCAN, which misses that bar, though the sources themselves scatter by 0.1 to 0.3 eV. The shifts of metal–metal bonds in GaSe and InSe had the right sign and were 33% too small, but are too few for a test. No shift at a vacancy or a hydride was checked. Sites with no such form, which can be most of them, give no value. Two sites that lead to one form count once, and a quantity is over those that have it in all its methods. The methods share their atoms, so they can agree on a difference that is only the sample's scatter."], "members": [{"member": "In:Ga:Zn = 5:1:3, cooled at 10 K/ps", "note": "Over 5 values, with a standard error of about 0.16.", "r²SCAN": -0.35, "LAK": -0.35}, {"member": "In:Ga:Zn = 3:1:2, cooled at 10 K/ps", "note": "Over 6 values, with a standard error of about 0.09. In 1, the form leaves a lasting rearrangement of the film.", "LAK": -0.36, "HSE06": -0.35}, {"member": "In:Ga:Zn = 4:2:3, cooled at 10 K/ps", "note": "Over 11 values, with a standard error of about 0.07. In 2, the form is shallow in r²SCAN, and may ionise in a larger cell.", "r²SCAN": -0.35, "LAK": -0.37, "HSE06": -0.39}, {"member": "In:Ga:Zn = 1:1:1, cooled at 10 K/ps", "note": "Over 36 values, with a standard error of about 0.05. In 5, the form leaves a lasting rearrangement of the film. In 3, the form is shallow in r²SCAN, and may ionise in a larger cell.", "r²SCAN": -0.42, "LAK": -0.46, "HSE06": -0.47}, {"member": "In:Ga:Zn = 1:3:2, cooled at 10 K/ps", "note": "Over 35 values, with a standard error of about 0.04. In 1, the form lies over another that a wider search found at its site. In 1, the form leaves a lasting rearrangement of the film."}, {"member": "In:Ga:Zn = 0:2:1, cooled at 10 K/ps", "note": "Over 52 values, with a standard error of about 0.04. In 14, the form leaves a lasting rearrangement of the film.", "r²SCAN": -0.43, "LAK": -0.42, "HSE06": -0.46}]}, {"quantity": "the mean over a film of the Zn 2p shift of a metal with a share of the trapped electrons at charge 0, with the hole, in eV", "methods_and_checks": ["Plane-wave PAW DFT in VASP 6.6.1, with the potentials In_d, Ga_d_GW, Zn, O and H, at 450 eV, in a periodic amorphous cell of about 72 metal atoms, made self-consistent at the one k-point (¼, ¼, ¼). Each run begins with a rough one in PBEsol, which in a charged cell gives a BRMIX warning, as it starts from neutral atoms. Every run is a single point at a structure that r²SCAN relaxed in our DFT code, in a cell that a learned potential had quenched. A defect's structure is a minimum from a search about one site. It needn't be the lowest there, nor its charge the stable one. The cell has one defect for about 100 O, and a uniform background cancels any charge. Its O are matched to the perfect film's by the least movement, which also names any vacant site, and a distance from the defect is from the nearest of that site and its H. r²SCAN and LAK are meta-GGAs, and HSE06 is a screened hybrid. A shift is a core electron's binding energy, as XPS sees it, less its element's mean in the perfect cell. An initial-state shift has no hole, and is that of the depth of r²SCAN's 1s level, for the metals too. A shift with the hole comes from the cost in total energy of taking an electron from one atom's O 1s, In 3d, Ga 2p or Zn 2p shell and out of the cell, while the valence electrons relax, without spin, and the atoms and the other core electrons are held. That cost less the 1s level's depth is set against its mean over eight O, or two atoms of that metal, drawn at random from the perfect cell, and the difference is added to the initial-state shift. A defect's cell is aligned with the perfect one on the levels of the half of the atoms that lie furthest from the defect. The atoms described are any hydroxyl's O, the nearest metal to any H on metal and, where electrons are trapped, the nearby metal or pair of metals whose spheres gain most s electrons in r²SCAN. Beside an H, those must also match the metals that hold the electrons in our DFT code. If that leaves no O or no metal, the most changed one is added, which is that within 4 Å whose 1s level the defect moves most, up or down. In, Ga and Zn count as bonded to O within 2.65, 2.35 and 2.5 Å, and to H within 2.45, 2.2 and 2.25, and H to O within 1.3. An initial-state shift can have the wrong sign beside a defect: in our first 450 or so defects, r²SCAN's hole added 0.4 to 1.0 eV at a hydroxyl, and took 0.3 to 1.0 eV from a metal with trapped electrons, 0.2 ± 0.1 from a hydride's metal and 0.1 ± 0.2 from an O beside a vacancy. Beside a charged defect that was alone, with no free carriers, the shifts would be roughly 0.2 eV higher for each positive charge and lower for each negative one, which can be 100% of them, and that isn't added. The few drawn atoms leave the zero of the shifts with a hole unsure by about 0.04 eV, or 8% of a shift of 0.5 eV. In five defects' cells, a cutoff of 600 eV or four k-points moved r²SCAN's shifts by at most 0.01 eV, or 2% of their mean size. Between gases, such shifts were within about 5% of those of PySCF with all electrons, though each metal had only two or three gases. No larger cell was tried, and no second code has repeated a film. Against hydroxyls' measured O 1s shifts in eight crystalline hydroxides and oxyhydroxides, r²SCAN's were 14% (0.16 eV) off on average, mostly too small, which passes our bar of 25%. LAK's and HSE06's were 12% off. In amorphous InGaZnO₄, ZnGa₂O₄ and ZnAl₂O₄, seven separations of O 1s from a metal's line, less the same in that metal's own oxide, were 92% (0.23 eV) off in r²SCAN, which misses that bar, though the sources themselves scatter by 0.1 to 0.3 eV. The shifts of metal–metal bonds in GaSe and InSe had the right sign and were 33% too small, but are too few for a test. No shift at a vacancy or a hydride was checked. Sites with no such form, which can be most of them, give no value. Two sites that lead to one form count once, and a quantity is over those that have it in all its methods. The methods share their atoms, so they can agree on a difference that is only the sample's scatter."], "members": [{"member": "In:Ga:Zn = 5:1:3, cooled at 10 K/ps", "note": "Over 7 values, with a standard error of about 0.09. In 2, the form is shallow in r²SCAN, and may ionise in a larger cell. In 1, the form relaxes to another structure in HSE06.", "r²SCAN": 0.09, "LAK": 0.05, "HSE06": 0.03}, {"member": "In:Ga:Zn = 1:1:1, cooled at 10 K/ps", "note": "Over 22 values, with a standard error of about 0.07. In 2, the form is shallow in r²SCAN, and may ionise in a larger cell. In 6, the form leaves a lasting rearrangement of the film.", "r²SCAN": -0.02, "LAK": -0.05, "HSE06": -0.07}, {"member": "In:Ga:Zn = 1:3:2, cooled at 10 K/ps", "note": "Over 7 values, with a standard error of about 0.08. In 2, the form leaves a lasting rearrangement of the film.", "r²SCAN": -0.01, "LAK": -0.08, "HSE06": -0.05}, {"member": "In:Ga:Zn = 0:2:1, cooled at 10 K/ps", "note": "Over 9 values, with a standard error of about 0.09. In 2, the form leaves a lasting rearrangement of the film.", "HSE06": 0.28}]}, {"quantity": "the mean over a film of the Ga 2p shift of the most changed metal within 4 Å at charge +2, with the hole, in eV", "methods_and_checks": ["Plane-wave PAW DFT in VASP 6.6.1, with the potentials In_d, Ga_d_GW, Zn, O and H, at 450 eV, in a periodic amorphous cell of about 72 metal atoms, made self-consistent at the one k-point (¼, ¼, ¼). Each run begins with a rough one in PBEsol, which in a charged cell gives a BRMIX warning, as it starts from neutral atoms. Every run is a single point at a structure that r²SCAN relaxed in our DFT code, in a cell that a learned potential had quenched. A defect's structure is a minimum from a search about one site. It needn't be the lowest there, nor its charge the stable one. The cell has one defect for about 100 O, and a uniform background cancels any charge. Its O are matched to the perfect film's by the least movement, which also names any vacant site, and a distance from the defect is from the nearest of that site and its H. r²SCAN and LAK are meta-GGAs, and HSE06 is a screened hybrid. A shift is a core electron's binding energy, as XPS sees it, less its element's mean in the perfect cell. An initial-state shift has no hole, and is that of the depth of r²SCAN's 1s level, for the metals too. A shift with the hole comes from the cost in total energy of taking an electron from one atom's O 1s, In 3d, Ga 2p or Zn 2p shell and out of the cell, while the valence electrons relax, without spin, and the atoms and the other core electrons are held. That cost less the 1s level's depth is set against its mean over eight O, or two atoms of that metal, drawn at random from the perfect cell, and the difference is added to the initial-state shift. A defect's cell is aligned with the perfect one on the levels of the half of the atoms that lie furthest from the defect. The atoms described are any hydroxyl's O, the nearest metal to any H on metal and, where electrons are trapped, the nearby metal or pair of metals whose spheres gain most s electrons in r²SCAN. Beside an H, those must also match the metals that hold the electrons in our DFT code. If that leaves no O or no metal, the most changed one is added, which is that within 4 Å whose 1s level the defect moves most, up or down. In, Ga and Zn count as bonded to O within 2.65, 2.35 and 2.5 Å, and to H within 2.45, 2.2 and 2.25, and H to O within 1.3. An initial-state shift can have the wrong sign beside a defect: in our first 450 or so defects, r²SCAN's hole added 0.4 to 1.0 eV at a hydroxyl, and took 0.3 to 1.0 eV from a metal with trapped electrons, 0.2 ± 0.1 from a hydride's metal and 0.1 ± 0.2 from an O beside a vacancy. Beside a charged defect that was alone, with no free carriers, the shifts would be roughly 0.2 eV higher for each positive charge and lower for each negative one, which can be 100% of them, and that isn't added. The few drawn atoms leave the zero of the shifts with a hole unsure by about 0.04 eV, or 8% of a shift of 0.5 eV. In five defects' cells, a cutoff of 600 eV or four k-points moved r²SCAN's shifts by at most 0.01 eV, or 2% of their mean size. Between gases, such shifts were within about 5% of those of PySCF with all electrons, though each metal had only two or three gases. No larger cell was tried, and no second code has repeated a film. Against hydroxyls' measured O 1s shifts in eight crystalline hydroxides and oxyhydroxides, r²SCAN's were 14% (0.16 eV) off on average, mostly too small, which passes our bar of 25%. LAK's and HSE06's were 12% off. In amorphous InGaZnO₄, ZnGa₂O₄ and ZnAl₂O₄, seven separations of O 1s from a metal's line, less the same in that metal's own oxide, were 92% (0.23 eV) off in r²SCAN, which misses that bar, though the sources themselves scatter by 0.1 to 0.3 eV. The shifts of metal–metal bonds in GaSe and InSe had the right sign and were 33% too small, but are too few for a test. No shift at a vacancy or a hydride was checked. Sites with no such form, which can be most of them, give no value. Two sites that lead to one form count once, and a quantity is over those that have it in all its methods. The methods share their atoms, so they can agree on a difference that is only the sample's scatter."], "members": [{"member": "In:Ga:Zn = 1:1:1, cooled at 10 K/ps", "note": "Over 11 values, with a standard error of about 0.12. In 5, the form leaves a lasting rearrangement of the film. In 1, the form lies over another that a wider search found at its site.", "r²SCAN": 0.49, "LAK": 0.49, "HSE06": 0.54}, {"member": "In:Ga:Zn = 1:3:2, cooled at 10 K/ps", "note": "Over 14 values, with a standard error of about 0.06. In 5, the form leaves a lasting rearrangement of the film. In 2, the form lies over another that a wider search found at its site.", "r²SCAN": 0.56, "LAK": 0.57, "HSE06": 0.61}, {"member": "In:Ga:Zn = 0:2:1, cooled at 10 K/ps", "note": "Over 22 values, with a standard error of about 0.07. In 10, the form leaves a lasting rearrangement of the film. In 2, the form lies over another that a wider search found at its site.", "r²SCAN": 0.56, "LAK": 0.58, "HSE06": 0.61}], "agreement": {"margin": 0.17, "all methods": {"on_each_member's_sign": {"agree": 3, "disagree": 0}, "on_each_pair's_order": {"agree": 0, "disagree": 0, "too_close_to_tell": 3}}, "LAK against r²SCAN": {"on_each_member's_sign": {"agree": 3, "disagree": 0}, "on_each_pair's_order": {"agree": 0, "disagree": 0, "too_close_to_tell": 3}, "mean_difference": 0.01, "mean_absolute_difference_as_percent_of_the_mean_size": 1.9, "mean_absolute_difference_in_changes_between_members_as_percent_of_their_mean_size": null}, "HSE06 against r²SCAN": {"on_each_member's_sign": {"agree": 3, "disagree": 0}, "on_each_pair's_order": {"agree": 0, "disagree": 0, "too_close_to_tell": 3}, "mean_difference": 0.05, "mean_absolute_difference_as_percent_of_the_mean_size": 9.3, "mean_absolute_difference_in_changes_between_members_as_percent_of_their_mean_size": null}}}]}